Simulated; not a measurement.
{"formula": "Sr5OS4", "space_group": "I4", "property": "band gap", "method": {"name": "HSE06, without phonons or spin–orbit coupling, but for the values that name the coupling", "program": "dft", "known_error": "In our tests on 150 semiconductors to which it gave 1 to 4 eV, HSE06 missed the measured gap by 0.3 eV on average, and was up to about 1 eV too narrow in ionic ones."}, "notes": ["HSE06's band edges were sought on its k-mesh, at points where the ground state's bands lie at or near their edges, and where its own levels pointed to a narrower gap. So a place that symmetry doesn't fix is usually taken from those bands, and is only rough.", "Coordinates of k are in the reciprocal axes of the conventional cell."], "values": {"band_gap_eV": 3.65, "gap_type": "indirect", "valence_top_at": "Γ", "conduction_bottom_at": "zone-boundary point k = (0.5, 0.5, 0)", "least_direct_gap_eV": 3.93, "least_direct_gap_at": "near k = (0.38, 0.5, 0)", "band_gap_with_spin_orbit_eV": 3.62}, "structure": {"cell": {"a": 9.22, "c": 5.959}, "sites": [["Sr", "2a", 0, 0, 0], ["Sr", "8c", 0.0906, 0.2784, 0.4559], ["O", "2a", 0, 0, 0.415], ["S", "8c", 0.0955, 0.2992, 0.9536]], "relaxed_in": "r²SCAN+rVV10", "starting_structure": "a calculated one from the Alexandria database"}, "ground_state": {"method": "r²SCAN+rVV10", "program": "dft", "energy_above_hull_meV_per_atom": 81, "band_gap_eV": 3.01, "magnetic_order": "none"}, "notes_on_the_results": {"notes": ["The gap with spin–orbit coupling is HSE06's, less the 0.03 eV that the coupling takes from the gap in r²SCAN on this structure."]}, "run_times": {"this_property": ["HSE06 single point with band energies (10 atoms, 24 k-points, bands at 2 k-points): 14 s on 16 vCPUs (AMD EPYC).", "r²SCAN single point, 2 runs (10 atoms): 9 s (45 k-points) and 12 s (160 k-points) on 4 vCPUs (AMD EPYC).", "r²SCAN single point with band energies, 3 runs (10 atoms, 45 k-points): from 9 s (bands at 13 k-points) to 15 s (bands at 42 k-points) on 4 vCPUs (AMD EPYC), summing to 37 s.", "r²SCAN+SOC single point with band energies (10 atoms, 45 k-points, with a search for the band edges over many further k-points): 26 s on 16 vCPUs (AMD EPYC).", "Together these used 15 vCPU-minutes.", "Of these, the runs added for a study of the band edges with spin–orbit coupling (methods run: r²SCAN, r²SCAN+SOC) used 11 vCPU-minutes.", "A calculation may also rest on runs that weren't added for it."]}}